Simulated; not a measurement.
{"formula": "MnCu5Au4", "space_group": "C2/m", "property": "relaxed structure and formation energy", "method": {"name": "r²SCAN", "program": "our DFT code", "known_error": "On magnetic metals in our tests, it missed measured formation enthalpies by 0.08 eV per atom and volumes by 2% on average. Its competing phases and elements may have used any of our builds. Put on one zero, their energies agreed within 0.13 meV per atom in nine of ten, but about one magnetic run in fifty ended in another state."}, "notes": ["A learned potential took the relaxation's first steps, and DFT finished it. No distortion of lower symmetry was looked for, except any that an order of spins or orbitals brings, so the crystal may be unstable against one.", "The values with spin–orbit coupling rest on a further run, with no atom moved and the spins started along c. All the others leave it out. In our tests on six compounds, our DFT code and VASP differed by 0.01 eV per atom on average in the coupling's effect on the formation energy.", "The hull is built from a list of measured and predicted phases of these elements, in the same method. Most of those were relaxed by a learned potential and then loosely by DFT, which in a few left the potential's cell as it was.", "In our tests the cohesive energies of 22 transition metals missed by 0.4 eV per atom on average, and a compound carries its elements' errors in proportion.", "The states at the Fermi level are averaged over about 0.1 eV.", "A label such as Cu1 counts that element's sites, in the structure's order.", "The formation energy is relative to antiferromagnetic δ-Mn (lower in r²SCAN than its usual form), fcc Cu and fcc Au.", "Our list of phases has no other structure of this formula, so none was compared.", "r²SCAN can give a metal moments that are too large, or that the real one lacks, and can choose the wrong order."], "structure": {"cell": {"a": 13.995, "b": 3.92, "c": 5.412, "beta": 105.06}, "sites": [["Mn", "2a", 0, 0, 0], ["Cu", "2c", 0, 0, 0.5], ["Cu", "4i", 0.1968, 0, 0.6068], ["Cu", "4i", 0.4013, 0, 0.1971], ["Au", "4i", 0.2006, 0, 0.1076], ["Au", "4i", 0.4033, 0, 0.6809]], "relaxed_in": "r²SCAN", "before_relaxation": {"source": "a calculated one from the Alexandria database", "space_group": "C2/m", "cell": {"a": 14.106, "b": 3.989, "c": 5.481, "beta": 106.04}, "sites": [["Mn", "2a", 0, 0, 0], ["Cu", "2c", 0, 0, 0.5], ["Cu", "4i", 0.1962, 0, 0.6071], ["Cu", "4i", 0.4021, 0, 0.1979], ["Au", "4i", 0.2006, 0, 0.107], ["Au", "4i", 0.4028, 0, 0.6832]]}}, "values": {"formation_energy_eV_per_atom": -0.082, "energy_above_hull_meV_per_atom": 38, "cohesive_energy_eV_per_atom": 3.72, "band_gap_eV": 0.0, "states_at_fermi_level_per_eV_per_atom": 0.29, "unenhanced_sommerfeld_coefficient_mJ_per_K2_per_mol_of_atoms": 0.68, "density_g_per_cm3": 13.44, "volume_Å3_per_atom": 14.34, "magnetic_order": "antiferromagnetic", "kind_of_order_is_decided_in_this_method": true, "net_moment_μB_per_formula_unit": 0.0, "formation_energy_with_spin_orbit_eV_per_atom": -0.096, "band_gap_with_spin_orbit_eV": 0.0, "states_at_fermi_level_with_spin_orbit_per_eV_per_atom": 0.29, "dimensions_of_bonding": 3, "is_polar": false, "nearest_neighbours_Å": {"Cu–Au": 2.61, "Cu–Cu": 2.66, "Mn–Cu": 2.71}, "neighbours": {"Mn": "6 Cu (2 at 2.71 and 4 at 2.77 Å) and 6 Au (2 at 2.71 and 4 at 2.73 Å) [cuboctahedron]", "Cu1": "6 Cu (2 at 2.66 and 4 at 2.69 Å), 4 Au at 2.71 Å and 2 Mn at 2.71 Å [cuboctahedron]", "Cu2": "5 Cu (1 at 2.66, 2 at 2.76 and 2 at 2.88 Å) and 7 Au at 2.66 to 2.81 Å [cuboctahedron]", "Cu3": "6 Au at 2.61 to 2.80 Å, 4 Cu (2 at 2.69 and 2 at 2.76 Å) and 2 Mn at 2.77 Å [cuboctahedron]", "Au1": "7 Cu at 2.67 to 2.72 Å, 1 Mn at 2.71 Å and 4 Au (2 at 2.82 and 2 at 2.85 Å) [cuboctahedron]", "Au2": "8 Cu at 2.61 to 2.81 Å, 2 Mn at 2.73 Å and 2 Au at 2.85 Å [cuboctahedron]"}, "shortest_distances_of_other_pairs_Å": {"Mn–Mn": 3.92}, "lowest_mixture_of_other_formulas": [{"formula": "Cu3Au", "space_group": "Pm-3m", "share_of_atoms": 0.6, "formation_energy_eV_per_atom": -0.041, "structure_is_from": "the Materials Project"}, {"formula": "MnAu2", "space_group": "I4/mmm", "share_of_atoms": 0.3, "formation_energy_eV_per_atom": -0.299, "structure_is_from": "the Materials Project"}, {"formula": "CuAu", "space_group": "P4/mmm", "share_of_atoms": 0.1, "formation_energy_eV_per_atom": -0.055, "structure_is_from": "the Materials Project"}], "energy_above_that_mixture_meV_per_atom": 38}, "notes_on_the_results": {"notes": ["Its electrons could fill whole bands, but these overlap the next by at least 1.44 eV."]}, "run_times": {"relaxation_and_ground_state": ["The learned potential PET-OMat, first guess at the structure, which DFT may not use (10 atoms): 13 s on 4 vCPUs (AMD EPYC).", "Our DFT code, r²SCAN single point (10 atoms, 72 k-points, spin-polarised): 25 s on 4 vCPUs (AMD EPYC).", "Our DFT code, r²SCAN single point, 12 runs (spin-polarised): from 13 s (10 atoms, 384 k-points, light settings) to 89 s (20 atoms, 400 k-points) on 16 vCPUs (AMD EPYC), summing to 6.4 min.", "Our DFT code, r²SCAN relaxation, 4 runs (spin-polarised): from 20 s (10 atoms, 280 k-points, 5 steps) to 2.0 min (20 atoms, 400 k-points, 6 steps) on 16 vCPUs (AMD EPYC), summing to 4.1 min.", "Our DFT code, r²SCAN single point with band energies (20 atoms, 400 k-points, bands at 236 k-points, spin-polarised): 2.1 min on 16 vCPUs (AMD EPYC).", "Our DFT code, r²SCAN single point with density of states (20 atoms, 96 k-points, 768-point k-mesh for the density of states, spin-polarised): 96 s on 16 vCPUs (AMD EPYC).", "Our DFT code, r²SCAN+SOC single point with density of states (20 atoms, 96 k-points, 768-point k-mesh for the density of states): 4.5 min on 16 vCPUs (AMD EPYC).", "Together these used 5.1 vCPU-hours."]}}